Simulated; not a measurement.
{"formula": "Cd", "space_group": "P6_3/mmc", "property": "surface energy and work function", "of": {"face": "(1 0 -1 1)", "termination": "Cd, with Cd at 1.95 Å beneath it as cut"}, "method": {"name": "r²SCAN on a slab", "program": "dft", "known_error": "In our r²SCAN tests, work functions were 0.2 eV too low on average and up to 0.7 (37 faces of 16 crystals), and five elements' mean surface energies within 21% of measurement; compounds' are untested."}, "notes": ["The surface stress is rough: in our test on one face of a metal, it went from 0.8 to 1.9 N/m with the mesh and the thickness.", "The cut breaks 47.7 Cd–Cd (2.96 to 3.38 Å) bonds per nm², for the two new faces together.", "The slab is bare and stoichiometric. A learned potential (PET-OMat) chose its cut and starting positions, from which r²SCAN relaxed it. A reconstruction may have been missed, and no other thickness was tried."], "caution": "Some of these results are doubtful; see the notes after them.", "structure": {"cell": {"a": 2.956, "c": 5.846}, "sites": [["Cd", "2c", "1/3", "2/3", 0.25]], "relaxed_in": "r²SCAN", "starting_structure": "a measured one from the Crystallography Open Database", "slab": {"atoms": 14, "thickness_A": 16.4, "surface_cell": {"a": 2.96, "b": 6.55, "gamma": 77.0}}}, "values": {"surface_energy_J_per_m2": 0.55, "work_function_eV": 3.91, "tensile_surface_stress_averaged_over_directions_N_per_m": 0.6, "outer_atoms_move_out_from_slab_middle_A": {"Cd": -0.57}}, "measured": ["The measured work function is 4.08 eV, from the contact potential against barium, on a film (Anderson, Physical Review, 1955).", "A measured value depends on the face, and on how clean and flat the surface was.", "Measured on Cd (phase not stated): mean surface energy 0.67 J/m² (573 K).", "Measured on Cd (phase not stated): mean surface energy 0.675 J/m² (563 to 573 K).", "Measured on Cd (P63/mmc): work function 4.12 eV.", "Measured on Cd (P63/mmc): work function 4.1 eV (average value).", "Measured on Cd (P63/mmc): work function 4 eV (photoelectric)."], "ground_state": {"method": "r²SCAN", "program": "dft", "energy_above_hull_meV_per_atom": 0, "magnetic_order": "none"}, "notes_on_the_results": {"notes": ["Relaxing moves Cd atoms by up to 1.3 Å, so the values are of a face that has rearranged, and may no longer end as it was cut.", "Another cut of this face gives 0.66 J/m²."]}, "run_times": {"this_property": ["The learned potential PET-OMat, first guess at the structure, which DFT may not use (2 atoms): 10 s on 4 vCPUs (AMD EPYC).", "The learned potential PET-OMat, screening and relaxations of candidate slabs, 3 runs (at most 112 atoms): from 18 s (1 face) to 2.2 min (12 faces) on 16 vCPUs, summing to 2.9 min.", "r²SCAN relaxation in a fixed cell (6 atoms, 169 k-points, cell with vacuum, 7 steps): 16 s on 4 vCPUs (Intel Xeon).", "r²SCAN relaxation in a fixed cell, 3 runs (cell with vacuum): from 17 s (12 atoms, 91 k-points, 5 steps) to 64 s (14 atoms, 78 k-points, 11 steps) on 16 vCPUs, summing to 1.9 min.", "r²SCAN single point, 4 runs: from 7 s (2 atoms, 4,332 k-points) to 33 s (2 atoms, 4,788 k-points) on 4 vCPUs (Intel Xeon), summing to 78 s.", "r²SCAN single point, 3 runs (cell with vacuum): from 10 s (12 atoms, 190 k-points) to 76 s (14 atoms, 171 k-points) on 16 vCPUs, summing to 2.3 min.", "Together these used 2.0 vCPU-hours.", "These runs were for 4 cuts of its faces together."]}}